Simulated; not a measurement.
{"material": "Pnma YAlO₃(001) on Fm-3m Ir(110)", "what": "A dielectric film's permittivity, and the inverse capacitance of its ideal interface, calculated in r²SCAN+rVV10", "check_against_measurements": "The interface capacitance from this method failed its check against measurements, so it is only an ideal, abrupt interface's and shouldn't be taken for a real device's. On six measured capacitors it did worse than guessing, being about 60 m²/F too low for two of amorphous Al₂O₃, for which sapphire stood in, and from 7 too low to 9 too high for the others. The permittivities were far better than guessing, but also missed the bars that were set beforehand: the static one through a few crystals with soft modes, and the electronic one narrowly.", "cell": {"method": "Both lattices are from r²SCAN+rVV10 in VASP, and the electrode is strained to fit the film. This is the pair's smallest fit, whose faces needn't be those that would grow. The learned potential PET-MAD, with D3's dispersion, relaxed 32 placings and chose the endings and how the two lie. r²SCAN+rVV10 in our DFT code then relaxed the stack to 0.01 eV/Å, within any symmetry that it nearly had, and with the electrode's last 3 Å held where that potential left it. The DFT runs have no spin. It wasn't searched for unstable modes, and nothing tests whether the two would react.", "film": {"bulk_lattice_lengths_A": [5.308, 7.359, 5.168], "atoms": 90, "thickness_between_outer_atoms_A": 22.4, "plane_at_the_interface_before_relaxing": "2 O"}, "electrode": {"bulk_lattice_lengths_A": [3.833, 3.833, 3.833], "atoms": 32, "thickness_between_outer_atoms_A": 9.6, "plane_at_the_interface_before_relaxing": "4 Ir", "strain_in_the_plane": "−2.1% and −4.0%"}, "shortest_distance_across": "2.00 Å, from the electrode's Ir to the film's O"}, "definitions": "The permittivity is along the film's normal. For a film of thickness t, 1/C per area is t/(ε ε₀) plus this one interface's inverse capacitance, and a capacitor's other interface adds its own. t counts from where the film would begin if all its atoms had the density of its middle, and each Å by which that plane is moved into the film adds 11.29/ε m²/F. A negative value only means that the film acts thinner than t. The added oxide thickness is the same quantity in Å of SiO₂. The electrode's imperfect screening is included. A small part of that, the Fermi level's rise within its bands, was worked out from its levels outside the program. Here t counts from 1.51 Å above the electrode's highest atom. Our DFT code's own output counts t from the input's dielectric_boundary, midway between the two sides, and lacks that small part, so it prints another value.", "with_relaxed_ions": {"method": "r²SCAN+rVV10, on 5×4 k-points with 0.15 eV of Gaussian smearing. A charged sheet over the film draws in 3×10¹² electrons per cm², and the values come from a straight line through the potential's change in the film. The ions relax in its field, at 0 K, with the film free along its normal and in shear but clamped in its plane. Constant forces cancel those that the first relaxation left.", "program": "Our DFT code (PAW, 500 eV)", "known_error": "The permittivity was a median of 4% from measurements at room temperature, on 39 crystals, but four of the five measured above 30 came out 18 to 110% too high. The inverse capacitance failed its check, and in trials on about 40 stacks a thicker film, a tighter relaxation or an electrode's finer k-mesh moved it by up to 0.8 m²/F, but for one that then fell into another structure.", "warnings": ["Some of these results are doubtful; see the notes after them."], "errors_from_the_lines_bend_and_any_leak_alone": {"permittivity": 0.2, "inverse_capacitance_m2_per_F": 0.1}, "static_permittivity": 17.3, "inverse_interface_capacitance_m2_per_F": -0.8, "added_oxide_thickness_A": -0.3, "notes_on_the_results": {"warnings": ["The gate stack's results may be inaccurate because the permittivity varies by 1.4% near the middle of the film. Use a thicker film of one material."]}}, "with_frozen_ions": {"method": "r²SCAN+rVV10, on 5×4 k-points with 0.15 eV of Gaussian smearing. A charged sheet over the film draws in 3×10¹² electrons per cm², and the values come from a straight line through the potential's change in the film. The ions are frozen.", "program": "Our DFT code (PAW, 500 eV)", "known_error": "The permittivity was 5% too high on average, against 36 measured crystals. This inverse capacitance wasn't compared with measurements. A k-mesh twice as fine moved it by up to 0.3 m²/F on ten electrodes. VASP repeated it within 0.5 on five of the six stacks that had a value in both codes.", "errors_from_the_lines_bend_and_any_leak_alone": {"permittivity": 0.001, "inverse_capacitance_m2_per_F": 0.009}, "electronic_permittivity": 3.94, "inverse_interface_capacitance_m2_per_F": -0.5, "added_oxide_thickness_A": -0.2}, "bulk_crystal": {"method": "The dielectric response of the film's bulk crystal in r²SCAN+rVV10, along the film's normal, at 0 K and in a fixed cell", "program": "our DFT code", "known_error": "Against measurements, the electronic value was 5% too high on average (41 crystals). The static one was a median of 5% off (43), but up to 60% too high where a mode is soft, and over three times too high in rutile.", "pressure_at_this_lattice_GPa": 0.2, "static_permittivity": 17.1, "electronic_permittivity": 3.94}, "structure": {"about": "As relaxed above. The first 90 atoms are the film's.", "cell_in_the_plane_A": [[5.308, 0.0], [0.0, 7.359]], "symbols": "O O O Y Al Al Y O O O O O O Y Al Al Y O O O O O O Y Al Al Y O O O O O O Y Al Al Y O O O O O O Y Al Al Y O O O O O O Y Al Al Y O O O O O O Y Al Al Y O O O O O O Y Al Al Y O O O O O O Y Al Al Y O O O Ir Ir Ir Ir Ir Ir Ir Ir Ir Ir Ir Ir Ir Ir Ir Ir Ir Ir Ir Ir Ir Ir Ir Ir Ir Ir Ir Ir Ir Ir Ir Ir", "positions_A": "1.70 3.55 39.98; 1.70 0.13 39.98; 0.00 5.52 39.45; 2.75 1.84 39.15; 0.15 7.32 39.01; 0.15 3.73 39.01; 2.43 5.52 39.20; 5.09 1.84 38.94; 3.77 3.96 38.06; 3.77 7.09 38.06; 1.07 3.96 37.46; 1.07 7.09 37.46; 2.51 1.84 36.94; 5.00 5.52 36.58; 2.65 0.01 36.50; 2.65 3.68 36.50; 0.24 1.84 36.44; 2.77 5.52 36.09; 4.19 3.35 35.44; 4.19 0.33 35.44; 1.55 3.35 34.96; 1.55 0.33 34.96; 0.10 5.52 34.36; 2.91 1.84 33.96; -0.01 0.00 33.91; -0.01 3.68 33.91; 2.37 5.52 33.86; 5.18 1.84 33.48; 3.74 4.01 32.85; 3.74 7.04 32.85; 1.08 4.01 32.39; 1.08 7.04 32.39; 2.53 1.84 31.75; 5.02 5.52 31.39; 2.64 0.00 31.33; 2.64 3.69 31.33; 0.26 1.84 31.26; 2.75 5.52 30.89; 4.20 3.36 30.26; 4.20 0.33 30.26; 1.54 3.36 29.81; 1.54 0.33 29.81; 0.10 5.52 29.17; 2.91 1.84 28.80; -0.02 0.00 28.74; -0.02 3.68 28.74; 2.36 5.52 28.68; 5.18 1.84 28.31; 3.74 4.01 27.67; 3.74 7.04 27.67; 1.08 4.01 27.22; 1.08 7.04 27.22; 2.53 1.84 26.59; 5.02 5.52 26.21; 2.64 0.00 26.16; 2.64 3.68 26.16; 0.26 1.84 26.10; 2.75 5.52 25.72; 4.19 3.36 25.09; 4.19 0.33 25.09; 1.54 3.36 24.64; 1.54 0.33 24.64; 0.10 5.52 23.99; 2.91 1.84 23.63; -0.02 0.00 23.57; -0.02 3.68 23.57; 2.36 5.52 23.51; 5.17 1.84 23.14; 3.73 4.01 22.52; 3.73 7.03 22.52; 1.09 4.00 22.04; 1.09 7.05 22.04; 2.51 1.84 21.40; 5.01 5.52 21.06; 2.66 0.02 20.96; 2.66 3.67 20.96; 0.27 1.84 20.95; 2.74 5.52 20.53; 4.27 3.43 20.05; 4.27 0.25 20.05; 1.56 3.41 19.37; 1.56 0.27 19.37; 0.10 5.52 18.68; 2.39 1.84 17.93; 5.17 0.06 18.51; 5.17 3.63 18.51; 2.34 5.52 18.34; 5.37 1.84 18.03; 3.60 3.79 17.57; 3.60 7.25 17.57; 2.26 1.84 6.00; 0.94 3.68 7.26; 2.26 1.84 8.68; 0.93 3.70 10.10; 2.27 1.84 11.38; 0.94 3.62 12.83; 2.24 1.84 14.49; 0.94 3.80 15.60; 2.26 5.52 6.00; 0.94 0.00 7.26; 2.26 5.52 8.68; 0.93 -0.01 10.10; 2.27 5.52 11.45; 0.94 0.06 12.83; 2.25 5.52 14.18; 0.94 7.25 15.60; 4.92 1.84 6.00; 3.59 3.68 7.26; 4.91 1.84 8.68; 3.59 3.70 10.07; 4.90 1.84 11.39; 3.58 3.63 12.89; 4.93 1.84 14.37; 3.60 3.78 15.56; 4.92 5.52 6.00; 3.59 0.00 7.26; 4.91 5.52 8.68; 3.59 -0.01 10.07; 4.91 5.52 11.45; 3.58 0.06 12.89; 4.93 5.52 14.16; 3.60 7.26 15.56"}, "run_times": ["structure search with the learned potential PET-MAD and D3 (122 atoms): 355 s on 16 vCPUs (AMD EPYC).", "r²SCAN+rVV10 relaxation of the stack in our DFT code (122 atoms): 587 s on 16 vCPUs (AMD EPYC).", "r²SCAN+rVV10 gating of the stack with frozen ions in our DFT code (122 atoms): 593 s on 16 vCPUs (AMD EPYC).", "r²SCAN+rVV10 gating of the stack with relaxed ions in our DFT code (122 atoms): 2,048 s on 32 vCPUs (AMD EPYC).", "r²SCAN+rVV10 dielectric response of the bulk crystal in our DFT code (20 atoms): 76 s on 16 vCPUs (AMD EPYC)."]}